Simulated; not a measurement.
{"formula": "ErCuS2", "space_group": "Pnma", "property": "point defect", "of": {"defect": "interstitial Er"}, "method": {"name": "HSE06 supercell at one k-point, with the atoms held where r²SCAN left them after a search in PBEsol, and corrected for its size, with the 4f electrons of Er held in the core, as many as Er³⁺ has", "program": "VASP 6.6.1, with our DFT code for the band gap and the permittivities, and pydefect 0.10.1 for the correction", "known_error": "This sort of defect wasn't checked systematically, but donors' levels deeper than 0.1 eV were 0.3 eV from measured ones on average, and anion vacancies' 0.5 eV; any level at which the 4f shell of Er gains or loses an electron is missing, and so is any charge that needs one."}, "notes": ["Charges from +3 to −3 were calculated, in a supercell of 64 atoms whose images lie 10.0 Å apart. There, at one mean-value k-point, away from Γ, VASP relaxed 23 defect structures with PBEsol, and then, with r²SCAN, the best at each charge that the defect held. A relaxation stops, often at its first step in the second functional, once it is predicted to gain under 4 meV more in the first or 8 meV in the second, and that gain is counted. One that runs out of steps may have up to 50 meV left. The size correction (after Kumagai and Oba) uses a static permittivity of 13.3 to 16.1 by axis.", "Each charge's spin was chosen at a k-point that splits degenerate levels, and in PBEsol unless another came close there, so a higher one may be the true one. Only its likeliest places were calculated, so a lower one may have been missed. Only the nearest neighbours are listed, so longer bonds may be left out.", "The remaining notes are on the crystal's structure and ground state.", "Er is calculated as trivalent, with its 4f electrons held in the core, so their moment and levels are left out. Its PAW file is pslibrary's, regenerated with an added f projector that was set by agreement with VASP.", "r²SCAN puts Cu's and Ag's filled d levels too high, so such a compound's gap is typically 0.6 to 1.1 eV too narrow, and can close."], "caution": "Some of these results are doubtful; see the notes after them.", "values": {"host_band_gap_eV": 2.66, "stable_charges": [3, 2, 1, 0], "transition_levels": [{"charges": "+3/+2", "above_valence_band_eV": 1.65, "below_conduction_band_eV": 1.0}, {"charges": "+2/+1", "above_valence_band_eV": 2.04, "below_conduction_band_eV": 0.62}, {"charges": "+1/0", "above_valence_band_eV": null, "below_conduction_band_eV": null}]}, "structure": {"cell": {"a": 13.278, "b": 3.911, "c": 6.214}, "sites": [["Er", "4c", 0.1341, 0.25, 0.0003], ["Cu", "4c", 0.4556, 0.25, 0.1215], ["S", "4c", 0.2956, 0.25, 0.2595], ["S", "4c", 0.4603, 0.25, 0.744]], "relaxed_in": "r²SCAN", "starting_structure": "a measured one from the Crystallography Open Database"}, "ground_state": {"method": "r²SCAN", "program": "our DFT code", "energy_above_hull_meV_per_atom": 0, "magnetic_order_without_4f_moments": "none"}, "notes_on_the_results": {"notes": ["VASP then ran HSE06 on five of the defect's structures and on the perfect cell, with the atoms held. Those are the states that were stable in r²SCAN or might become so, and the hybrid hasn't tested any other charge. The valence-band top is the perfect cell's highest level, moved by r²SCAN's step from its k-point to the true top, and the gap of 2.7 eV is HSE06's by our DFT code. The 4f electrons of Er are held in the core, so any band edge, level or trapping that they would bring is left out.", "A carrier that is widely spread in r²SCAN isn't shown to be localised in the hybrid. In so small a cell its exchange with itself and the size correction then make its level too deep, so that isn't settled.", "As the Fermi level rises through the gap, the defect's charge goes from +3 to +2, then +1, then 0. (+3/+2) lies 1.65 eV above the valence-band top and 1.00 eV below the conduction-band bottom. (+2/+1) lies 2.04 eV above the valence-band top and 0.62 eV below the conduction-band bottom. (+1/0) isn't settled, and came out 2.35 eV above the valence-band top and 0.31 eV below the conduction-band bottom. No negative state was found to be stable in the gap (though the crossing (0/−1) lies only 0.09 eV inside the conduction band).", "Counting from the valence-band top, the study from r²SCAN's energies, in the same gap, has (+3/+2) at 1.71 eV; (+2/+1) at 2.08 eV; (+1/0) at 2.50 eV.", "At a charge of +3, it has 6 S at 2.61 to 2.85 Å and 3 Cu at 2.96 to 3.00 Å, and one Cu atom has moved 1.3 Å off its site. At a charge of +2, with one unpaired electron and 57% of the atoms' spin on two Er, it has 6 S at 2.62 to 2.87 Å and 3 Cu at 2.90 to 3.02 Å, and 2 Cu atoms have moved 0.9 to 1.2 Å off their sites. At a charge of +1, it has 6 S at 2.63 to 2.87 Å and 3 Cu at 2.88 to 3.00 Å, and 2 Cu atoms have moved 0.8 to 1.0 Å off their sites. At a charge of 0, with one unpaired electron and 49% of the atoms' spin on four Er, it has 6 S at 2.68 to 2.78 Å, 3 Cu at 2.85 to 2.95 Å and 2 Er at 3.19 to 3.25 Å, and 2 Cu atoms have moved 1.0 to 1.1 Å off their sites.", "HSE06 often makes so wide a gap too narrow, by a few tenths of an eV or, in the widest, by over 2 eV, so levels may lie further from one edge or both than is given, and one just inside the true gap may be missed."]}, "run_times": {"this_property": ["Our DFT code, r²SCAN single point (16 atoms, 30 k-points): 10 s on 4 vCPUs (AMD EPYC).", "Our DFT code, HSE06 single point with band energies (16 atoms, 30 k-points, bands at 4 k-points): 2.3 min on 16 vCPUs (AMD EPYC).", "Our DFT code, r²SCAN single point with band energies (16 atoms, 64 k-points, bands at 4 k-points): 19 s on 4 vCPUs (AMD EPYC).", "Our DFT code, r²SCAN DFPT Γ-point phonons, permittivity and Born charges with their ground state (16 atoms, 48 k-points, 384-point k-mesh for the field's response in a reduced basis): 8.5 min on 16 vCPUs (AMD EPYC).", "pydefect, finite-size charge corrections, 31 runs: 1 to 5 s each on 4 vCPUs, summing to 67 s.", "Its runs, timed or not, include those on the perfect crystal, and the semilocal search for the defect's structures."]}}